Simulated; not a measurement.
{"formula": "ZnCr2PaO8", "space_group": "F222", "property": "magnetic ground state among collinear orders", "method": {"name": "r²SCAN+U (U = 1 eV on Cr)", "program": "dft", "known_error": "On oxides and halides with a U in our tests, it told rightly whether a magnet has a net moment or is an antiferromagnet in 158 of 184, missed measured ordered moments by 0.3 μB on average, and gave an order to 10 of 11 that really have none."}, "notes": ["The moments are spins alone, and a site's is that within a sphere whose radius is about 0.4 of its atom's shortest bond.", "A label such as Cr1 counts that element's sites, in the structure's order.", "The values with spin–orbit coupling rest on a further run, with no atom moved and the spins started along c. All the others leave it out.", "Few compounds of Pa have been made, so a missing competing phase is likelier than usual.", "With a U, an order of the d orbitals can distort a crystal far more than it really does."], "caution": "Some of these results are doubtful; see the notes after them.", "structure": {"cell": {"a": 6.387, "b": 9.67, "c": 9.682}, "sites": [["Zn", "4a", 0, 0, 0], ["Cr", "4b", 0, 0, 0.5], ["Cr", "4d", 0.25, 0.25, 0.75], ["Pa", "4c", 0.25, 0.25, 0.25], ["O", "16k", 0.077, 0.1512, 0.8413], ["O", "16k", 0.1771, 0.0986, 0.4046]], "relaxed_in": "r²SCAN+U (U = 1 eV on Cr)", "starting_structure": "a calculated one from the Alexandria database"}, "values": {"magnetic_order": "ferromagnetic", "kind_of_order_is_decided_in_this_method": true, "net_moment_μB_per_formula_unit": 3.0, "magnetisation_T": 0.23, "site_moments_μB": {"Cr1": 1.45, "Cr2": 0.83, "Pa": 0.08}, "with_spin_orbit": {"sizes_of_spin_moments_μB": {"Cr": {"from": 0.83, "to": 1.45}}, "net_spin_moment_μB_per_formula_unit": 3.0}, "without_it_on_the_same_k_points": {"sizes_of_spin_moments_μB": {"Cr": {"from": 0.83, "to": 1.45}}, "net_spin_moment_μB_per_formula_unit": 3.0}, "list_of_orders": [{"order": "parallel spins", "energy_meV_per_magnetic_atom": 0}, {"order": "spins opposed in half of the Cr1–Cr2 pairs at 3.78 Å and all of the Cr1–Cr1 pairs at 5.80 Å", "energy_meV_per_magnetic_atom": 3.5}, {"order": "spins opposed in half of the Cr1–Cr2 pairs at 3.78 Å and half of the Cr1–Cr1 pairs at 5.80 Å", "energy_meV_per_magnetic_atom": 4.5}, {"order": "spins opposed in all of the Cr1–Cr2 pairs at 3.78 Å and none of the Cr1–Cr1 pairs at 5.80 Å", "energy_meV_per_magnetic_atom": 10.7}]}, "ground_state": {"method": "r²SCAN+U", "program": "dft", "energy_above_hull_meV_per_atom": 181}, "notes_on_the_results": {"notes": ["By their coarse meshes of k-points, the list's energies can be several meV off.", "The crystal's relaxation began in space group I-4m2 with 12 atoms in the primitive cell, and didn't keep that symmetry.", "This is the lowest state found from eight collinear starts. The list's distances and energies, per Cr, are from rougher runs with fewer k-points, on the structure relaxed from parallel spins. With the two compared states relaxed and with the full k-points, the best other state lies 3.5 meV per Cr higher. The list leaves out further states, from +6.6 up.", "The electrons with a U may settle in several states, and this is the lowest that a search found in this cell. The orbitals with a U have less symmetry than the starting structure, and the atoms were free to follow.", "In our tests on oxides of tetravalent or pentavalent Cr, so narrow a gap in r²SCAN with a U was typically a quarter of HSE06's. So it may be several times too narrow, though the only one that we could set against measurement was too wide."]}}